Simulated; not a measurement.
{"formula": "YCuO2", "space_group": "P6_3/mmc", "property": "relaxed structure and formation energy", "method": {"name": "r²SCAN", "program": "dft", "known_error": "On oxides and halides in our tests, it missed measured formation enthalpies by 0.07 eV per atom and volumes by 1% on average. Its competing phases and elements may have used one too. Put on one zero, their energies agreed within 0.13 meV per atom in nine of ten, but about one magnetic run in fifty ended in another state."}, "notes": ["A learned potential took the relaxation's first steps, and DFT finished it. No distortion of lower symmetry was looked for, except any that an order of spins or orbitals brings, so the crystal may be unstable against one.", "The hull is built from a list of measured and predicted phases of these elements, in the same method. Most of those were relaxed by a learned potential and then loosely by DFT, which in a few left the potential's cell as it was.", "In our tests the cohesive energies of 22 transition metals missed by 0.4 eV per atom on average, and a compound carries its elements' errors in proportion.", "The formation energy is relative to hcp Y (ferromagnetic in r²SCAN, unlike the real metal; the moments lower that metal by about 40 meV per Y atom), fcc Cu and O₂ molecules.", "r²SCAN binds monovalent Cu in oxides too weakly against divalent Cu and the metal, by about 0.1 eV for each Cu atom in our test against measurement. So it makes Cu₂O unstable against CuO and Cu, though the real one is stable.", "r²SCAN puts Cu's and Ag's filled d levels too high, so such a compound's gap is typically 0.8 to 1.5 eV too narrow, and can close."], "values": {"formation_energy_eV_per_atom": -2.592, "energy_above_hull_meV_per_atom": 20, "cohesive_energy_eV_per_atom": 6.02, "band_gap_eV": 2.96, "gap_is_direct": false, "least_direct_gap_eV": 3.02, "density_g_per_cm3": 5.0, "volume_Å3_per_atom": 15.31, "magnetic_order": "none", "dimensions_of_bonding": 3, "is_polar": false, "nearest_neighbours_Å": {"Cu–O": 1.81, "Y–O": 2.28}, "neighbours": {"Y": "6 O at 2.28 Å [YO₆ octahedron, angles 79 to 101°]", "Cu": "2 O at 1.81 Å (180° apart)", "O": "1 Cu at 1.81 Å and 3 Y at 2.28 Å"}, "shortest_distances_of_other_pairs_Å": {"Y–Cu": 3.49, "Y–Y": 3.53, "Cu–Cu": 3.53}, "lowest_mixture_of_other_formulas": [{"formula": "Y2O3", "space_group": "Ia-3", "share_of_atoms": 0.625, "formation_energy_eV_per_atom": -3.871, "structure_is_from": "the Materials Project"}, {"formula": "CuO", "space_group": "C2/c", "share_of_atoms": 0.25, "formation_energy_eV_per_atom": -0.771, "structure_is_from": "the Materials Project"}, {"formula": "Cu", "share_of_atoms": 0.125}], "energy_above_that_mixture_meV_per_atom": 20}, "measured": ["Measured on CuYO2 (phase not stated): optical gap 3.5 eV."], "structure": {"cell": {"a": 3.533, "c": 11.329}, "sites": [["Y", "2a", 0, 0, 0], ["Cu", "2c", "1/3", "2/3", 0.25], ["O", "4f", "1/3", "2/3", 0.0904]], "relaxed_in": "r²SCAN", "before_relaxation": {"source": "a calculated one from the Materials Project", "space_group": "P6_3/mmc", "cell": {"a": 3.532, "c": 11.339}, "sites": [["Y", "2a", 0, 0, 0], ["Cu", "2c", "1/3", "2/3", 0.25], ["O", "4f", "1/3", "2/3", 0.0903]]}}, "notes_on_the_results": {"notes": ["Through its 6 O, Y shares edges with 6 Y. That count leaves out Cu.", "Another structure of this formula, one from the Materials Project in space group R-3m, lies 1 meV per atom above the crystal, which counts as a tie, and has nearly the same volume.", "The relaxed crystal is itself among the listed phases, one from the Materials Project, and the Materials Project or the COD lists a sample in its space group.", "No moments survive from a start with parallel spins.", "The band gap is indirect, from H to M. The least direct gap lies at M."]}, "run_times": {"relaxation_and_ground_state": ["r²SCAN single point, 2 runs (8 atoms): 4 s (484 k-points) and 5 s (98 k-points, spin-polarised) on 4 vCPUs (Intel Xeon 6975P-C).", "r²SCAN relaxation (8 atoms, 98 k-points, 4 steps): 5 s on 4 vCPUs (AMD EPYC 9R45).", "r²SCAN single point with band energies, 2 runs (8 atoms, 98 k-points): 4 s (bands at 8 k-points) and 6 s (bands at 59 k-points) on 4 vCPUs.", "Together these used 96 vCPU-seconds."]}}